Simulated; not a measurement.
{"material": "P4₂/nmc ZrO₂(100), distorted by relaxation, on Pm-3m RuAl(110)", "what": "A dielectric film's permittivity, and the inverse capacitance of its ideal interface, calculated in r²SCAN+rVV10", "check_against_measurements": "The interface capacitance from this method failed its check against measurements, so it is only an ideal, abrupt interface's and shouldn't be taken for a real device's. On six measured capacitors it did worse than guessing, being about 60 m²/F too low for two of amorphous Al₂O₃, for which sapphire stood in, and from 7 too low to 9 too high for the others. The permittivities were far better than guessing, but also missed the bars that were set beforehand: the static one through a few crystals with soft modes, and the electronic one narrowly.", "cell": {"method": "Both lattices are from r²SCAN+rVV10 in VASP, and the electrode is strained to fit the film. This is the pair's smallest fit, whose faces needn't be those that would grow. The learned potential PET-MAD, with D3's dispersion, relaxed 32 placings and chose the endings and how the two lie. r²SCAN+rVV10 in our DFT code then relaxed the stack to 0.01 eV/Å, within any symmetry that it nearly had, and with the electrode's last 3 Å held where that potential left it. The DFT runs have no spin. It wasn't searched for unstable modes, and nothing tests whether the two would react.", "film": {"bulk_lattice_lengths_A": [3.596, 3.596, 5.201], "atoms": 78, "thickness_between_outer_atoms_A": 21.9, "plane_at_the_interface_before_relaxing": "2 Zr and 4 O"}, "electrode": {"bulk_lattice_lengths_A": [2.979, 2.979, 2.979], "atoms": 30, "thickness_between_outer_atoms_A": 8.7, "plane_at_the_interface_before_relaxing": "3 Ru and 3 Al", "strain_in_the_plane": "+0.8% and −1.4%"}, "shortest_distance_across": "1.90 Å, from the electrode's Al to the film's O"}, "warnings": ["Some of these results are doubtful; see the notes after them."], "definitions": "The permittivity is along the film's normal. For a film of thickness t, 1/C per area is t/(ε ε₀) plus this one interface's inverse capacitance, and a capacitor's other interface adds its own. t counts from where the film would begin if all its atoms had the density of its middle, and each Å by which that plane is moved into the film adds 11.29/ε m²/F. A negative value only means that the film acts thinner than t. The added oxide thickness is the same quantity in Å of SiO₂. The electrode's imperfect screening is included. A small part of that, the Fermi level's rise within its bands, was worked out from its levels outside the program. Here t counts from 1.09 Å above the electrode's highest atom. Our DFT code's own output counts t from the input's dielectric_boundary, midway between the two sides, and lacks that small part, so it prints another value.", "with_relaxed_ions": {"method": "r²SCAN+rVV10, on 5×4 k-points with 0.15 eV of Gaussian smearing. A charged sheet over the film draws in 3×10¹² electrons per cm², and the values come from a straight line through the potential's change in the film. The ions relax in its field, at 0 K, with the film free along its normal and in shear but clamped in its plane. Constant forces cancel those that the first relaxation left.", "program": "Our DFT code (PAW, 500 eV)", "known_error": "The permittivity was a median of 4% from measurements at room temperature, on 39 crystals, but four of the five measured above 30 came out 18 to 110% too high. The inverse capacitance failed its check, and in trials on about 40 stacks a thicker film, a tighter relaxation or an electrode's finer k-mesh moved it by up to 0.8 m²/F, but for one that then fell into another structure.", "warnings": ["Some of these results are doubtful; see the notes after them."], "why_null": "The film is too thin or uneven for one permittivity, which varies by 28% in its middle.", "errors_from_the_lines_bend_and_any_leak_alone": {"permittivity": 10.0, "inverse_capacitance_m2_per_F": 0.7}, "static_permittivity": null, "inverse_interface_capacitance_m2_per_F": 1.1, "added_oxide_thickness_A": 0.4, "notes_on_the_results": {"warnings": ["The gate stack's results may be inaccurate because the permittivity varies by 27.9% near the middle of the film. Use a thicker film of one material.", "So high a permittivity rests on a soft mode, and is very sensitive to the lattice and the temperature."]}}, "with_frozen_ions": {"method": "r²SCAN+rVV10, on 5×4 k-points with 0.15 eV of Gaussian smearing. A charged sheet over the film draws in 3×10¹² electrons per cm², and the values come from a straight line through the potential's change in the film. The ions are frozen.", "program": "Our DFT code (PAW, 500 eV)", "known_error": "The permittivity was 5% too high on average, against 36 measured crystals. This inverse capacitance wasn't compared with measurements. A k-mesh twice as fine moved it by up to 0.3 m²/F on ten electrodes. VASP repeated it within 0.5 on five of the six stacks that had a value in both codes.", "errors_from_the_lines_bend_and_any_leak_alone": {"permittivity": 0.04, "inverse_capacitance_m2_per_F": 0.2}, "electronic_permittivity": 5.27, "inverse_interface_capacitance_m2_per_F": -0.3, "added_oxide_thickness_A": -0.1}, "bulk_crystal": {"method": "The dielectric response of the film's bulk crystal in r²SCAN+rVV10, along the film's normal, at 0 K and in a fixed cell", "program": "our DFT code", "known_error": "Against measurements, the electronic value was 5% too high on average (41 crystals). The static one was a median of 5% off (43), but up to 60% too high where a mode is soft, and over three times too high in rutile.", "warnings": ["Some of these results are doubtful; see the notes after them."], "pressure_at_this_lattice_GPa": -0.3, "static_permittivity": 65.0, "electronic_permittivity": 5.29, "notes_on_the_results": {"warnings": ["The static dielectric tensor may be off by 0.1% because a polar mode is soft. Rerun with .accuracy('high') and without any SCF tolerance, then compare the two tensors."]}}, "structure": {"about": "As relaxed above. The first 78 atoms are the film's.", "cell_in_the_plane_A": [[0.0, 5.201], [-7.192, 0.0]], "symbols": "Zr O O Zr O O Zr O O Zr O O Zr O O Zr O O Zr O O Zr O O Zr O O Zr O O Zr O O Zr O O Zr O O Zr O O Zr O O Zr O O Zr O O Zr O O Zr O O Zr O O Zr O O Zr O O Zr O O Zr O O Zr O O Zr O O Ru Al Ru Al Ru Al Ru Al Ru Al Ru Al Ru Al Ru Al Ru Al Ru Al Ru Al Ru Al Ru Al Ru Al Ru Al", "positions_A": "-3.62 1.82 38.05; -1.82 0.68 38.42; -1.82 3.12 38.35; -1.82 4.48 36.84; -3.62 0.44 36.58; -3.62 3.10 36.50; -3.62 2.44 34.48; -1.82 1.44 34.57; -1.82 4.00 34.74; -1.82 -0.08 32.98; -3.62 0.99 32.83; -3.62 3.62 32.85; -3.62 2.65 30.97; -1.82 1.64 31.01; -1.82 4.24 31.07; -1.82 0.10 29.29; -3.62 1.14 29.24; -3.62 3.75 29.25; -3.62 2.72 27.43; -1.82 1.70 27.46; -1.82 4.29 27.46; -1.82 0.12 25.66; -3.61 1.17 25.66; -3.62 3.78 25.66; -3.61 2.72 23.88; -1.82 1.69 23.84; -1.81 4.30 23.86; -1.83 0.11 22.02; -3.65 1.16 22.06; -3.60 3.75 22.08; -3.62 2.68 20.33; -1.82 1.69 20.40; -1.89 4.26 20.22; -1.80 5.02 18.28; -3.52 1.01 18.44; -3.70 3.64 18.41; -3.52 2.37 16.80; -1.80 1.13 16.49; -1.79 3.70 16.68; -0.02 1.82 38.05; -5.41 0.68 38.42; -5.41 3.12 38.35; -5.41 4.48 36.84; -7.21 0.44 36.58; -0.02 3.10 36.50; -7.21 2.44 34.48; -5.41 1.45 34.57; -5.41 4.00 34.74; -5.41 -0.08 32.98; -0.02 0.99 32.83; -0.02 3.62 32.85; -0.02 2.65 30.97; -5.41 1.64 31.01; -5.41 4.23 31.07; -5.41 0.09 29.29; -0.02 1.14 29.24; -0.02 3.75 29.25; -0.02 2.72 27.43; -5.42 1.70 27.44; -5.42 4.30 27.46; -5.42 0.14 25.66; -0.03 1.18 25.66; -0.02 3.78 25.66; -0.02 2.73 23.87; -5.41 1.70 23.89; -5.43 4.29 23.85; -5.41 0.08 22.03; 0.01 1.14 22.07; -0.05 3.76 22.05; -7.20 2.64 20.34; -5.41 1.61 20.20; -5.36 4.22 20.28; -5.43 5.14 18.35; -0.10 1.04 18.46; -7.16 3.69 18.54; -7.20 2.48 16.84; -5.38 1.44 16.75; -5.61 4.06 16.56; -1.19 3.46 6.00; -1.19 0.86 6.03; -7.19 5.20 8.11; -2.39 4.33 8.08; -1.18 3.43 10.20; -1.16 0.82 10.20; -7.18 5.18 12.43; -2.37 4.30 12.25; -1.29 3.52 14.51; -1.23 0.93 14.58; -3.59 5.20 6.00; -3.59 2.60 6.03; -2.39 1.73 8.11; -4.79 0.86 8.08; -3.59 5.20 10.18; -3.59 2.60 10.20; -2.33 1.68 12.25; -4.81 0.90 12.26; -3.59 5.19 14.28; -3.60 2.61 14.04; -5.99 1.73 6.00; -5.99 4.33 6.03; -4.79 3.46 8.11; -7.19 2.60 8.08; -6.00 1.76 10.20; -6.02 4.37 10.20; -4.86 3.53 12.26; -7.18 2.58 12.40; -5.90 1.65 14.54; -5.96 4.26 14.71"}, "notes_on_the_results": {"warnings": ["In the film's middle, bonds have changed by 0.04 Å rms and the spacing by −0.0%. So it is no longer quite the named crystal."]}, "run_times": ["structure search with the learned potential PET-MAD and D3 (108 atoms): 223 s on 16 vCPUs (AMD EPYC).", "r²SCAN+rVV10 relaxation of the stack in our DFT code (108 atoms): 544 s on 16 vCPUs (AMD EPYC).", "r²SCAN+rVV10 gating of the stack with frozen ions in our DFT code (108 atoms): 566 s on 16 vCPUs (AMD EPYC).", "r²SCAN+rVV10 gating of the stack with relaxed ions in our DFT code (108 atoms): 2,359 s on 32 vCPUs (AMD EPYC).", "r²SCAN+rVV10 dielectric response of the bulk crystal in our DFT code (6 atoms): 16 s on 16 vCPUs (AMD EPYC)."]}